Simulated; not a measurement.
{"formula": "CsRbNa2S2", "space_group": "P4mm", "property": "effective masses", "method": {"name": "r²SCAN+rVV10 without spin–orbit coupling or phonons, as the bare bands' conductivity masses, averaged over each edge's carriers at 300 K", "program": "The DFT code and BoltzTraP2 26.3.1", "known_error": "In our tests against HSE06 with spin–orbit coupling, r²SCAN's mean masses were 8% off for the electrons of 12 semiconductors and 13% off for the holes of nine, which were mostly too light."}, "notes": ["A carrier's mass is the harmonic mean over directions.", "The distance to the next band is the least at one k-point, among the states within 0.1 eV of the edge.", "Spin–orbit coupling splits a degenerate valence top, and can make the holes' density-of-states mass lighter.", "The remaining notes are on the crystal's structure and ground state.", "The gap in r²SCAN+rVV10 is typically 20 to 30% too narrow, by our tests."], "structure": {"cell": {"a": 4.714, "c": 7.684}, "sites": [["Cs", "1a", 0, 0, 0], ["Rb", "1b", 0.5, 0.5, 0.2974], ["Na", "2c", 0.5, 0, 0.6449], ["S", "1a", 0, 0, 0.4463], ["S", "1b", 0.5, 0.5, 0.8426]], "relaxed_in": "r²SCAN+rVV10", "starting_structure": "a calculated one from the Open Quantum Materials Database"}, "values": {"electron_mass_mₑ": 0.31, "electron_density_of_states_mass_mₑ": 0.3, "effective_density_of_conduction_states_at_300_K_per_cm3": 4.2e+18, "conduction_bottom_at": "Γ", "distance_to_the_next_conduction_band_eV": 0.37, "hole_mass_mₑ": 2.2, "hole_masses_by_direction_mₑ": {"in the ab plane": 1.8, "along c": 4.2}, "hole_density_of_states_mass_mₑ": 3.4, "effective_density_of_valence_states_at_300_K_per_cm3": 1.6e+20, "valence_top_at": "Z", "distance_to_the_next_valence_band_eV": 0.0}, "ground_state": {"method": "r²SCAN+rVV10", "program": "dft", "energy_above_hull_meV_per_atom": 6, "magnetic_order": "none"}, "notes_on_the_results": {"notes": ["Two bands meet at the valence top, to within 5 meV."]}, "run_times": {"this_property": ["r²SCAN+rVV10 single point with band energies, 3 runs (6 atoms, 75 k-points): from 11 s (bands at 40 k-points) to 14 s (bands at 123 k-points) on 4 vCPUs (Intel Xeon), summing to 37 s.", "r²SCAN+rVV10 single point with band energies, 3 runs (6 atoms, 75 k-points): from 11 s (bands at 204 k-points) to 16 s (bands at 320 k-points) on 16 vCPUs (Intel Xeon), summing to 39 s.", "BoltzTraP2, band interpolation and Boltzmann transport (6 atoms, 7 bands, 379 irreducible k-points): 12 s on 4 vCPUs (AMD EPYC).", "Together these used 14 vCPU-minutes."]}}